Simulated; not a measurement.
{"formula": "KCeON", "space_group": "R3m", "property": "Bader charges", "method": {"name": "r²SCAN, with Bader's analysis of the density", "program": "our DFT code", "known_error": "In our tests on over 100 crystals, our DFT code's and VASP's mean charges of an element differed by 0.01 e in the median, and by about 0.3 e at most, in perchlorates, where our DFT code's match a calculation with all the electrons."}, "notes": ["A Bader charge is not an oxidation state: in a salt it's usually smaller, and in an alloy it also counts how the atoms share the space.", "Our own script averages the atoms' charges, and gives any maximum of the density on a bond between two like atoms of a non-metal or metalloid to those atoms.", "The remaining notes are on the crystal's structure and ground state.", "The gap in r²SCAN is typically 20 to 30% too narrow, by our tests."], "structure": {"cell": {"a": 3.583, "c": 19.225}, "sites": [["K", "3a", 0, 0, 0], ["Ce", "3a", 0, 0, 0.171], ["O", "3a", 0, 0, 0.775], ["N", "3a", 0, 0, 0.5582]], "relaxed_in": "r²SCAN", "starting_structure": "a calculated one from the Alexandria database"}, "values": {"mean_charges_e": {"K": 0.79, "Ce": 2.1, "O": -1.32, "N": -1.57}, "mean_basin_volumes_Å3": {"K": 20.2, "Ce": 16.8, "O": 16.9, "N": 17.4}}, "ground_state": {"method": "r²SCAN", "program": "our DFT code", "energy_above_hull_meV_per_atom": 33, "magnetic_order": "none"}, "run_times": {"this_property": ["Our DFT code, r²SCAN single point with Bader charges (4 atoms, 578 k-points): 9 s on 4 vCPUs (AMD EPYC)."]}}